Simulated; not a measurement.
{"property": "adsorption energy", "adsorbate": "Hacac", "adsorbate_name": "acetylacetone (enol)", "adsorbate_formula": "C5H8O2", "surface": "bare TaC(100)", "series": ["Adsorption of Hacac on the bare (100) faces of cubic nitrides and carbides, changing the compound"], "definition": "The energy of the slab with one adsorbate, less those of the relaxed clean slab and the free adsorbate, so that a negative one means binding. It has no zero-point, thermal or spin–orbit term.", "method": "Plane-wave PAW DFT, with a dipole correction and Gaussian smearing of 0.2 eV, extrapolated to none. r²SCAN+rVV10 relaxed the slabs at a cutoff of 570 eV with a shifted 3×3 mesh, and their energies are single points with a shifted 4×4 mesh. rev-vdW-DF2 and vdW-DF2 each relaxed the lowest structure and its references again, with no search of its own (so a looser form may be lower in it) and with the slab scaled to its own lattice, at 510 eV (570 for vdW-DF2). The free adsorbate is in a box, at Γ with 0.01 eV of smearing, relaxed from a conformer that the learned potential OrbMol chose. The DFT code's cutoffs are the middle of a smooth edge, and its single points have its search for lower electronic states. The slab's runs have no spin.", "slab": "The slab was cut from the bulk crystal, with 4 atomic layers. The lowest 2 are held at the bulk's places. Its cell has 52 Ta and 52 C, and one adsorbate on one side, which is 0.78 per nm².", "search": "The learned potential PET-MAD with D3 and another learned potential proposed poses from 240 starts and 48 further moves. DFT took a few steps in 10 trials, and went on to relax 2. The search was for the whole molecule, and didn't look for its reactions, whose products may lie much lower. Starts were put in contact, so a barrier may lie between the gas and a structure here.", "known_errors": "Against 5 measured energies of small molecules on RuO₂, IrO₂ and TiN, r²SCAN+rVV10 failed our check. It missed them by 0.47 eV on average (41% of their mean), mostly binding too strongly. The other methods' errors in the energies were 31% in rev-vdW-DF2, 17% in vdW-DF2 and 36% in RPBE. Against the RPA on its own structures, on Cu, Ru, Mo and TiN, r²SCAN+rVV10 bound molecules more strongly by 0.42 eV on average (44%, in 38 cases), and atoms and radicals by 0.45 eV (12%, in 17). rev-vdW-DF2 did so by 21% and 13%. In 70 random cases, two searches that were at least as thorough as this one differed by over 0.05 eV in five (by up to 1.2 eV, or about 50%), and in a sixth only one of them found a minimum with the molecule whole. So a lower structure is missed in a few per cent or more. In 25 cases, 1.3 to 2 times the area moved the energy by 0.02 eV on average (1%), and 0.19 at most. On ten metallic faces two more held layers moved CO's and O's energies by 0.06 eV on average (2%), and by 0.13 at most.", "adsorption_energy_eV": {"r²SCAN+rVV10": -2.07, "rev-vdW-DF2": -1.73, "vdW-DF2": -1.34}, "agreement": "The 3 functionals agree on the sign. They span 0.73 eV, or 35% of r²SCAN+rVV10's value.", "log10_of_the_desorption_rate_per_s": {"about": "Only an estimate, which takes the binding energy for the barrier. Its prefactor of 1e16 per second is assumed, and could be off by two or three powers of ten. Each 0.1 eV of error in the energy is about another, and r²SCAN+rVV10 mostly binds too strongly, so the true rate is probably higher, and may lie outside the range. A reaction may come first.", "150 °C": {"r²SCAN+rVV10": -9, "range_over_the_functionals": [-9, 0]}, "300 °C": {"r²SCAN+rVV10": -2, "range_over_the_functionals": [-2, 4]}}, "in_r²SCAN+rVV10": {"geometry": {"about": "A bond here is a distance within 0.4 Å of the sum of two covalent radii, or 0.3 Å with H.", "binding": "2 of its O are each bonded to 1 Ta of the surface; 1 of its C is bonded to 1 Ta of the surface.", "bonds_to_the_surface": {"adsorbate O (which had bonds to 1 C) to surface Ta (which had 5 C among its neighbours)": {"ang": [2.07], "bond_index_ICOBI": [0.58]}, "adsorbate O (which had bonds to 1 C and 1 H) to surface Ta (which had 5 C among its neighbours)": {"ang": [2.24], "bond_index_ICOBI": [0.37]}, "adsorbate C (which had bonds to 2 C and 1 O) to surface Ta (which had 5 C among its neighbours)": {"ang": [2.35], "bond_index_ICOBI": [0.55]}}, "height_of_its_lowest_O_over_the_outermost_C_and_Ta_ang": 2.09, "its_most_changed_bonds_free_and_adsorbed_ang": {"C–O": [[1.312, 1.52], [1.254, 1.353]], "C–C": [[1.376, 1.491], [1.426, 1.373], [1.486, 1.521], [1.501, 1.499]], "O–H": [[1.036, 0.984]]}, "largest_move_in_the_slab_but_for_H_ang": {"C": 0.21}, "shortest_distance_to_its_periodic_images_ang": 5.8}, "parts_of_the_energy_eV": {"straining_the_slab": 0.93, "straining_the_adsorbate": 3.04, "between_its_periodic_images_without_the_slab": 0.0, "joining_the_two_in_those_shapes": -6.04}, "rVV10's_term_within_the_whole_eV": -0.64, "bader_charges_e": {"net_on_the_adsorbate's_atoms": -1.15, "at_its_closest_bonds_before_and_after": {"adsorbate O (which had bonds to 1 C)": [-1.2, -1.24], "adsorbate O (which had bonds to 1 C and 1 H)": [-1.2, -1.15], "adsorbate C (which had bonds to 2 C and 1 O)": [0.68, 0.09], "surface Ta (which had 5 C among its neighbours)": [1.98, 2.25]}}, "dipole_of_the_free_adsorbate_debye": 3.12, "work_function_clean_and_covered_eV": [3.62, 3.58], "d_band_centre_of_the_clean_site_from_the_fermi_level_eV": {"Ta": 0.38}, "other_relaxed_structures": [{"binding": "2 of its O are each bonded to 1 Ta of the surface.", "closest_bonds": ["adsorbate O (which had bonds to 1 C) to surface Ta (which had 5 C among its neighbours), 2.22 Å", "adsorbate O (which had bonds to 1 C and 1 H) to surface Ta (which had 5 C among its neighbours), 2.42 Å"], "energy_from_the_same_zero_eV": -1.48}], "structure": {"about": "In Å, from the slab's nearest atom, with z along the outward normal.", "cell_ang": [[11.354, 0.0, 0.0], [0.0, 11.354, 0.0], [0.0, 0.0, 28.0]], "adsorbate": ["C -0.23 -2.29 3.20", "C -1.09 -1.30 2.48", "O -0.42 -0.22 2.02", "C -2.46 -1.39 2.46", "C -3.47 -0.36 2.08", "C -4.53 -0.21 3.15", "O -2.78 1.00 2.01", "H 0.11 -1.85 4.14", "H 0.66 -2.53 2.61", "H -0.77 -3.21 3.42", "H -2.88 -2.27 2.94", "H -5.23 0.58 2.88", "H -5.10 -1.14 3.24", "H -4.10 0.03 4.13", "H -1.84 0.83 2.24"], "nearest_atoms_of_the_slab": ["Ta 0.00 0.00 0.00", "Ta -2.64 1.77 -0.09", "Ta -4.36 -0.86 -0.04", "C -2.16 -0.45 -0.22", "C 0.44 -2.19 -0.05", "C -4.83 1.33 -0.05", "Ta -1.76 -2.62 -0.14", "C -0.44 2.19 0.01", "C -3.94 -3.05 0.00", "Ta 0.87 -4.37 -0.19", "C 2.18 0.44 -0.02", "Ta 2.62 -1.75 -0.19", "C -6.55 -1.30 0.01", "Ta -6.99 0.88 -0.19", "C -3.07 3.93 0.00", "C 3.05 -3.92 0.00", "C -1.31 -4.80 0.00"]}}, "as_the_other_functionals_relaxed_it": {"rev-vdW-DF2": {"lattice_longer_by_percent": 0.2, "bond_from_its_O_to_Ta_ang": 2.1}, "vdW-DF2": {"lattice_longer_by_percent": 2.3, "bond_from_its_O_to_Ta_ang": 2.07}}, "orbital_levels_from_the_vacuum_eV": {"about": "An empty level within 1.2 eV of the vacuum is left out.", "r²SCAN+rVV10": {"free_adsorbate": {"highest_filled": -6.14, "lowest_empty": -2.11}}}, "runs_below": "They are those on the slab with its adsorbate, and any that ran out of memory. The references' had like inputs, and are left out with their warnings. The first steps were stopped after six on purpose, which the DFT code can call a failure.", "run_times": ["run in the DFT code that needed more memory, 11 runs: 138 to 506 s each on 8 vCPUs (AMD EPYC, Intel Xeon).", "relaxations with a learned potential, and not DFT (119 atoms): 17 s on one shared H100.", "search for poses with the learned potential PET-MAD-S 1.6.0 and D3 (119 atoms): 1,095 s on 16 vCPUs (AMD EPYC).", "r²SCAN+rVV10 first steps from several poses in the DFT code, 3 runs (119 atoms): 1,511 to 5,889 s each on 16 vCPUs (AMD EPYC, Intel Xeon).", "r²SCAN+rVV10 relaxation, 2 runs (119 atoms): 703 to 921 s each on 16 vCPUs (AMD EPYC).", "run in the DFT code that needed more memory, 2 runs: 864 to 1,118 s each on 16 vCPUs (AMD EPYC).", "r²SCAN+rVV10 single point (119 atoms): 1,420 s on 32 vCPUs (Intel Xeon).", "r²SCAN+rVV10 single point (119 atoms): 635 s on 16 vCPUs (AMD EPYC).", "rev-vdW-DF2 relaxation (119 atoms): 501 s on 16 vCPUs (AMD EPYC).", "rev-vdW-DF2 single point (119 atoms): 323 s on 16 vCPUs (Intel Xeon).", "vdW-DF2 relaxation (119 atoms): 618 s on 16 vCPUs (Intel Xeon).", "vdW-DF2 single point (119 atoms): 471 s on 16 vCPUs (Intel Xeon)."]}